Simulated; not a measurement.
{"formula": "KLiTlF5", "space_group": "C2/c", "property": "band gap", "method": {"name": "HSE06, without phonons or spin–orbit coupling, but for the values that name the coupling", "program": "dft"}, "notes": ["The change that spin–orbit coupling makes to the gap is from HSE06 made self-consistent with it."], "values": {"band_gap_eV": 5.24, "gap_type": "direct", "valence_top_at": "Γ", "conduction_bottom_at": "Γ", "least_direct_gap_eV": 5.24, "band_gap_with_spin_orbit_eV": 5.22, "least_direct_gap_with_spin_orbit_eV": 5.22}, "structure": {"cell": {"a": 7.184, "b": 9.841, "c": 8.089, "beta": 113.48}, "sites": [["K", "4e", 0, 0.3445, 0.25], ["Li", "4e", 0, 0.6899, 0.25], ["Tl", "4a", 0, 0, 0], ["F", "4e", 0, 0.085, 0.25], ["F", "8f", 0.1016, 0.1982, 0.6165], ["F", "8f", 0.1904, 0.4325, 0.9113]], "relaxed_in": "r²SCAN", "starting_structure": "a calculated one from the Alexandria database"}, "ground_state": {"method": "r²SCAN", "program": "dft", "energy_above_hull_meV_per_atom": 37, "band_gap_eV": 3.98, "band_gap_with_spin_orbit_eV": 3.96, "magnetic_order": "none"}, "notes_on_the_results": {"on_the_method": {"known_error": "In our tests on ten ionic halides to which it gave 4 to 6 eV, HSE06 was 1.1 to 2.6 eV narrower than the measured band gap."}}, "run_times": {"this_property": ["HSE06 single point with band energies (16 atoms, 3×3×3 k-mesh, bands at 6 k-points): 27 s on 16 vCPUs (Intel Xeon).", "HSE06 single point (16 atoms, 18 k-points): 5 s on 16 vCPUs (AMD EPYC).", "HSE06+SOC single point (16 atoms, 18 k-points): 24 s on 16 vCPUs (AMD EPYC).", "Together these used 15 vCPU-minutes."]}}